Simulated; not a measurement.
{"material": "amorphous SiO₂/largely crystalline HfO₂ with an oxide layer of 50% Ta and 50% W, at 3.6×10¹⁴ cations/cm²", "family": "thinner and thicker dipole layers between amorphous silica and largely crystalline hafnia", "design": {"dopant": "W", "codopant": "Ta", "share": 50, "cations": 4}, "added_cations_1e14_per_cm2": {"Ta": 1.81, "W": 1.81}, "method": "Learned potentials made this structure. NEP89 quenched the two films, and PET-MAD relaxed them, and then, with every mass set to 25 u, melted the middle of the stack at 5000 K, held it at 3200 K for 4.5 ps, cooled it to 1400 K in 9 ps and then to 100 K, and relaxed it. r²SCAN at 500 eV (PAW, Γ point, dipole correction) then relaxed it for up to 12 steps, towards 0.12 eV/Å. Atoms tagged 0 stayed where the potentials put them, and those tagged 2 moved as one body. The undoped stacks' and crystalline oxides' values were calculated beforehand in the DFT code, with the same PAW files. A threshold shift is the vacuum step of a blank, which is the same stack with a layer of HfO₂, less this stack's. The blank's layer has as many cations as this one. What HSE06 adds to the blank is taken from a blank with eight. No cell was tested for whether bonds still join the silica to the hafnia.", "check_against_measurements": "At this dose the method failed its check. With La, Al and Y, mean shifts from the blank were 0.165 V off, where predicting no shift gives 0.166, though the three came out in the measured order. From the stack with no layer, which wasn't the check's zero, they were 0.05 V off. The measured values were interpolated or scaled from other doses, and the other elements and quantities are unchecked at this one. Measured with Ta alone, in other stacks: about +0.1 V from a cap of unknown dose (Sato et al., VLSI Symposium 2008). No measured shift was compared for W.", "limits": "There is no silicon channel, gate metal or fixed charge, and the layer was put at the interface by hand. The potentials have no explicit long-range electrostatics. PET-MAD's energies favour large dipoles more than r²SCAN's do, so it probably exaggerates differences between layers. The slab's free faces can set its gap. The melt's height is fixed by an assumed volume for each oxide, which the added thickness mostly repeats.", "note": "This is one small glass. Its step scatters from glass to glass by 0.6 to 1.2 V, depending on the layer, so only the mean of many is a prediction. A state's shares are as the DFT code divides it among the atoms, and another division would give other shares.", "zero_of_the_shifts": "The blank only adds HfO₂ to HfO₂, which should shift nothing, yet its vacuum step lies 0.21 ± 0.05 V from that of the stack with no layer, for an unknown cause. So the zero of these shifts is unsure by about that much, and those from the blank were mostly more negative than the measured ones. This layer's mean shift is negative from the blank and positive from the stack with no layer, so the calculation doesn't show which way it moves a threshold.", "threshold_shift_of_all_cells_V": {"mean": -0.165, "standard_error": 0.078, "cells": 126, "mean_from_the_stack_with_no_layer": 0.047}, "r2SCAN": {"vacuum_step_hafnia_less_silica_eV": -1.05, "slab_gap_eV": 2.826, "highest_filled_state_shares": {"O": 0.94, "Si": 0.0, "Hf": 0.05, "W": 0.01, "Ta": 0.0}, "lowest_empty_state_shares": {"O": 0.4, "Si": 0.01, "Hf": 0.02, "W": 0.48, "Ta": 0.09}, "threshold_shift_V": -0.326, "largest_force_left_eV_per_angstrom": 0.09, "dopants": {"Ta": {"effective_coordination_number": 4.52, "oxygen_bond_angstrom": 1.908, "share_of_its_oxygens_on_Si": 0.1, "share_of_its_oxygens_on_Hf": 0.7}, "W": {"effective_coordination_number": 5.09, "oxygen_bond_angstrom": 1.867, "share_of_its_oxygens_on_Si": 0.18, "share_of_its_oxygens_on_Hf": 0.64}}, "Si_O_Si_bridges": 46, "oxygens_on_one_Si": 4, "O_O_bonds": 0}, "structure_from_the_learned_potentials": {"cell_angstrom": [10.5, 10.5, 28.0], "elements": "O O O O Si O O Si O O O Si O O Si O O Si O O O O O O O O O O Si O Si O Si O O Si O Si O O O O Si O Si O O Si O O Si Si Si O O Si O O O O O Si Si O Si Si O Si Si Si O O O O O O O O O O Hf Hf Hf Hf Hf O Hf O O Hf Hf O O O O O O O O Hf O O O Hf Hf O Hf O O Hf Hf O Hf O O Hf O O O O O O Hf O O Hf Hf Hf O O Hf Hf Hf O Hf O O O O O O O O O O O O O W Ta Ta W O O O O O O O", "tags": "010000101011000010001100101101100111011101101010101010001111111000110110212121212221211122121222221122121221111222212111122112112111222211111221111111111111111", "positions_angstrom": [[1.927, 1.31, 7.47], [7.17, 9.548, 12.098], [3.949, 4.829, 5.698], [0.362, 1.265, 5.349], [1.901, 1.433, 5.837], [4.692, 8.739, 5.214], [6.786, 6.263, 12.14], [2.369, 4.428, 5.828], [1.327, 1.283, 11.903], [0.579, 6.617, 7.272], [0.551, 6.475, 11.603], [5.353, 5.528, 12.486], [9.398, 4.539, 7.05], [5.057, 4.369, 7.899], [8.849, 8.543, 5.894], [2.846, 0.21, 5.322], [0.662, 9.132, 11.882], [0.757, 1.27, 8.586], [10.086, 7.746, 5.173], [2.122, 8.178, 5.693], [9.387, 0.497, 11.602], [8.837, 5.004, 11.249], [7.41, 8.107, 5.261], [7.438, 3.297, 8.275], [5.237, 2.642, 9.637], [5.612, 6.641, 6.508], [4.904, 8.062, 9.553], [2.558, 7.986, 10.601], [5.364, 5.053, 6.468], [0.556, 3.864, 11.731], [4.249, 2.754, 12.336], [6.166, 9.104, 7.333], [8.04, 3.655, 6.798], [3.002, 3.192, 11.416], [0.148, 5.107, 9.378], [8.989, 8.169, 9.084], [9.86, 1.13, 7.782], [0.42, 0.105, 11.274], [4.799, 1.324, 11.753], [1.051, 2.536, 9.575], [2.357, 2.89, 5.275], [8.363, 9.532, 9.682], [7.572, 5.864, 10.771], [6.804, 4.389, 5.987], [1.497, 2.709, 11.138], [1.598, 4.3, 7.284], [4.705, 8.831, 12.184], [5.981, 8.136, 6.025], [7.13, 1.147, 10.559], [1.528, 5.65, 5.074], [5.546, 1.232, 10.308], [9.491, 1.085, 6.194], [6.086, 3.816, 8.984], [8.904, 10.156, 5.743], [3.611, 9.394, 7.52], [0.962, 7.053, 5.755], [5.363, 3.921, 12.213], [0.019, 7.984, 9.589], [8.075, 7.006, 9.753], [0.759, 0.052, 9.67], [6.491, 4.988, 9.98], [8.023, 10.389, 11.003], [4.125, 7.818, 10.983], [8.875, 8.168, 7.468], [4.966, 9.235, 8.411], [0.256, 5.11, 7.788], [4.302, 6.301, 11.509], [10.411, 5.122, 10.982], [3.306, 9.262, 5.921], [0.979, 7.871, 10.905], [5.069, 0.074, 9.318], [8.444, 2.309, 5.974], [2.559, 6.591, 22.864], [2.248, 6.942, 13.998], [2.555, 1.342, 22.867], [2.308, 2.426, 18.685], [6.057, 9.031, 22.923], [2.241, 8.023, 16.254], [4.304, 1.382, 20.913], [4.31, 8.557, 17.39], [9.558, 5.22, 21.393], [4.307, 2.635, 22.497], [0.808, 7.884, 22.494], [0.79, 6.659, 15.331], [7.806, 7.884, 22.494], [7.678, 8.433, 17.144], [0.5, 7.345, 19.012], [10.002, 8.263, 15.562], [7.806, 1.384, 20.912], [0.807, 2.634, 22.495], [2.219, 4.249, 17.594], [2.558, 9.032, 22.926], [9.984, 0.544, 16.338], [0.809, 4.105, 21.106], [0.803, 1.383, 20.911], [2.557, 3.783, 22.924], [9.556, 6.588, 22.865], [7.804, 6.634, 20.91], [6.039, 8.054, 19.119], [3.776, 6.649, 15.206], [6.055, 6.591, 22.864], [9.557, 3.78, 22.918], [2.532, 7.865, 19.002], [2.559, 10.47, 21.398], [0.58, 1.256, 17.894], [6.057, 1.342, 22.867], [6.057, 5.22, 21.394], [6.216, 3.107, 15.696], [9.472, 5.59, 19.201], [7.774, 6.995, 18.836], [4.135, 1.639, 18.759], [7.807, 9.357, 21.107], [6.057, 10.471, 21.397], [9.558, 9.028, 22.918], [6.058, 3.782, 22.921], [7.673, 1.629, 18.754], [4.305, 6.632, 20.908], [9.282, 8.208, 19.232], [7.656, 5.747, 17.181], [2.426, 5.238, 15.853], [6.048, 5.478, 19.26], [4.307, 4.105, 21.107], [4.307, 7.882, 22.495], [7.52, 0.419, 17.152], [2.178, 0.407, 16.717], [7.807, 2.635, 22.495], [6.055, 9.556, 17.707], [6.179, 4.371, 17.496], [4.307, 9.355, 21.108], [2.818, 5.283, 19.172], [9.469, 4.75, 17.184], [4.337, 6.866, 18.806], [9.559, 10.47, 21.395], [0.811, 9.356, 21.108], [2.557, 5.22, 21.394], [7.806, 4.107, 21.106], [6.035, 0.277, 19.29], [0.664, 6.081, 17.429], [0.397, 3.25, 17.35], [3.896, 3.118, 16.887], [4.714, 5.844, 17.053], [9.557, 1.338, 22.867], [0.806, 6.631, 20.91], [9.895, 5.253, 15.333], [5.304, 8.244, 14.718], [5.828, 2.804, 18.772], [9.536, 0.893, 19.102], [3.871, 2.564, 13.919], [5.93, 9.438, 13.564], [8.798, 9.603, 16.034], [4.764, 2.07, 15.538], [2.499, 9.325, 17.547], [4.829, 0.698, 16.959], [7.581, 9.647, 14.583], [8.105, 3.301, 17.746], [0.749, 9.312, 18.108], [4.984, 5.668, 14.031], [3.014, 10.426, 19.135], [5.305, 0.436, 14.274]]}, "structure_after_r2SCAN": {"cell_angstrom": [10.5, 10.5, 28.0], "elements": "O O O O Si O O Si O O O Si O O Si O O Si O O O O O O O O O O Si O Si O Si O O Si O Si O O O O Si O Si O O Si O O Si Si Si O O Si O O O O O Si Si O Si Si O Si Si Si O O O O O O O O O O Hf Hf Hf Hf Hf O Hf O O Hf Hf O O O O O O O O Hf O O O Hf Hf O Hf O O Hf Hf O Hf O O Hf O O O O O O Hf O O Hf Hf Hf O O Hf Hf Hf O Hf O O O O O O O O O O O O O W Ta Ta W O O O O O O O", "tags": "010000101011000010001100101101100111011101101010101010001111111000110110212121212221211122121222221122121221111222212111122112112111222211111221111111111111111", "positions_angstrom": [[1.927, 1.31, 7.47], [7.039, 9.453, 11.903], [3.949, 4.829, 5.698], [0.362, 1.265, 5.349], [1.901, 1.433, 5.837], [4.692, 8.739, 5.214], [6.662, 6.282, 12.111], [2.369, 4.428, 5.828], [1.23, 1.328, 11.911], [0.579, 6.617, 7.272], [0.458, 6.5, 11.605], [5.252, 5.471, 12.398], [9.398, 4.539, 7.05], [5.057, 4.369, 7.899], [8.849, 8.543, 5.894], [2.846, 0.21, 5.322], [0.749, 9.143, 11.884], [0.757, 1.27, 8.586], [10.086, 7.746, 5.173], [2.122, 8.178, 5.693], [9.347, 0.368, 11.592], [8.764, 5.072, 11.253], [7.41, 8.107, 5.261], [7.438, 3.297, 8.275], [5.234, 2.632, 9.592], [5.612, 6.641, 6.508], [4.865, 8.019, 9.493], [2.482, 7.89, 10.461], [5.364, 5.053, 6.468], [0.46, 3.883, 11.721], [4.137, 2.728, 12.229], [6.166, 9.104, 7.333], [8.04, 3.655, 6.798], [2.912, 3.221, 11.31], [0.103, 5.131, 9.375], [8.915, 8.214, 9.077], [9.86, 1.13, 7.782], [0.407, 0.094, 11.274], [4.668, 1.296, 11.65], [0.956, 2.556, 9.558], [2.357, 2.89, 5.275], [8.287, 9.616, 9.564], [7.498, 5.916, 10.764], [6.804, 4.389, 5.987], [1.398, 2.735, 11.118], [1.598, 4.3, 7.284], [4.561, 8.731, 12.088], [5.981, 8.136, 6.025], [7.108, 1.2, 10.619], [1.528, 5.65, 5.074], [5.535, 1.237, 10.286], [9.491, 1.085, 6.194], [6.085, 3.816, 8.975], [8.904, 10.156, 5.743], [3.611, 9.394, 7.52], [0.962, 7.053, 5.755], [5.287, 3.862, 12.138], [-0.074, 8.035, 9.622], [7.98, 7.08, 9.763], [0.786, 0.06, 9.675], [6.468, 4.997, 9.961], [7.96, 10.377, 10.946], [4.035, 7.723, 10.874], [8.875, 8.168, 7.468], [4.966, 9.235, 8.411], [0.256, 5.11, 7.788], [4.212, 6.202, 11.38], [10.334, 5.15, 10.972], [3.306, 9.262, 5.921], [0.932, 7.871, 10.89], [5.117, 0.056, 9.307], [8.444, 2.309, 5.974], [2.364, 6.359, 22.613], [2.169, 6.783, 13.797], [2.36, 1.11, 22.616], [2.122, 2.22, 18.45], [5.862, 8.799, 22.672], [1.986, 7.842, 16.03], [4.109, 1.149, 20.662], [4.097, 8.332, 17.115], [9.362, 4.988, 21.141], [4.112, 2.402, 22.246], [0.613, 7.651, 22.243], [0.648, 6.417, 15.057], [7.611, 7.652, 22.243], [7.517, 8.221, 16.918], [0.318, 7.097, 18.764], [9.826, 8.014, 15.341], [7.611, 1.152, 20.661], [0.612, 2.401, 22.244], [2.02, 4.049, 17.348], [2.362, 8.8, 22.675], [9.844, 0.328, 16.116], [0.614, 3.873, 20.855], [0.608, 1.15, 20.66], [2.362, 3.551, 22.673], [9.361, 6.356, 22.614], [7.609, 6.401, 20.659], [5.847, 7.841, 18.85], [3.64, 6.57, 15.08], [5.86, 6.358, 22.613], [9.362, 3.547, 22.667], [2.338, 7.645, 18.762], [2.364, 10.238, 21.146], [0.408, 1.07, 17.684], [5.862, 1.109, 22.616], [5.862, 4.988, 21.142], [6.07, 2.915, 15.487], [9.294, 5.362, 18.944], [7.59, 6.776, 18.588], [3.957, 1.433, 18.526], [7.612, 9.125, 20.856], [5.862, 10.238, 21.146], [9.362, 8.796, 22.667], [5.862, 3.55, 22.67], [7.478, 1.408, 18.509], [4.11, 6.399, 20.656], [9.11, 7.971, 18.999], [7.477, 5.534, 16.928], [2.289, 5.089, 15.644], [5.873, 5.262, 19.027], [4.112, 3.872, 20.856], [4.112, 7.65, 22.243], [7.341, 0.199, 16.907], [2.012, 0.205, 16.463], [7.612, 2.402, 22.244], [5.865, 9.331, 17.434], [6.005, 4.158, 17.276], [4.112, 9.123, 20.857], [2.61, 5.064, 18.931], [9.282, 4.525, 16.906], [4.145, 6.663, 18.579], [9.364, 10.238, 21.144], [0.616, 9.124, 20.857], [2.362, 4.987, 21.143], [7.611, 3.874, 20.854], [5.836, 0.043, 19.03], [0.462, 5.851, 17.167], [0.214, 3.033, 17.094], [3.743, 2.947, 16.702], [4.547, 5.647, 16.854], [9.362, 1.106, 22.616], [0.611, 6.399, 20.659], [9.758, 5.002, 15.057], [5.213, 8.16, 14.614], [5.65, 2.583, 18.552], [9.344, 0.704, 18.848], [3.688, 2.476, 13.776], [5.837, 9.311, 13.409], [8.675, 9.382, 15.834], [4.606, 1.902, 15.345], [2.284, 9.13, 17.313], [4.649, 0.497, 16.732], [7.504, 9.474, 14.351], [7.919, 3.087, 17.522], [0.546, 9.11, 17.878], [4.868, 5.598, 13.934], [2.811, 10.214, 18.892], [5.216, 0.33, 14.065]]}, "run_times": ["melt and quench of 2 cells with the learned potential PET-MAD, 64 runs (159 atoms): 2,509 to 5,052 s each on 4 vCPUs (AMD EPYC, Intel Xeon).", "r²SCAN relaxation, 128 runs (159 atoms): 104 to 680 s each on 16 vCPUs (AMD EPYC, Intel Xeon).", "HSE06 single point, 4 runs (159 atoms): 399 to 726 s each on 16 vCPUs (AMD EPYC)."]}